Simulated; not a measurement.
{"formula": "TiF3", "space_group": "C2/c", "property": "thermal expansion", "method": {"name": "harmonic phonons by finite displacements in r²SCAN+U", "program": "Our DFT code for the forces and phonopy 4.13 for the interpolation, with our own scripts for the force constants and sums", "known_error": "In our tests of r²SCAN, 11 of 136 crystals with a measured structure had an imaginary mode, and in 7 crystals whose lowest mode was at 20i to 73i cm⁻¹, VASP's lay within 9 cm⁻¹ of it."}, "notes": ["Its magnetic state has less symmetry than its space group, as has any distortion that comes with it, which can split modes, and where it makes two kinds of one named point, the softer is listed.", "Wavevectors q are in the reciprocal axes of the conventional cell.", "The remaining notes are on the crystal's structure and ground state.", "In our tests on five chlorides and bromides, the gap in r²SCAN with a U was up to 1.5 eV too narrow. We have tested no fluoride, whose gap may be several eV too narrow.", "r²SCAN+U can choose the wrong magnetic order, or give one to a crystal that really has none.", "A U can give moments to a compound with one d electron that really has none, as it does the metal SrVO₃, and VO₂, whose ions really pair.", "With a U, an order of the d orbitals can distort a crystal far more than it really does."], "caution": "Some of these results are doubtful; see the notes after them.", "structure": {"cell": {"a": 8.957, "b": 5.312, "c": 5.487, "beta": 122.1}, "sites": [["Ti", "4c", 0.25, 0.25, 0], ["F", "4e", 0, 0.6457, 0.25], ["F", "8f", 0.2007, 0.051, 0.2444]], "relaxed_in": "r²SCAN+U (U = 1.4 eV on Ti)", "starting_structure": "a measured one from the Crystallography Open Database"}, "values": {"mean_linear_expansion_at_300_K_1e-6_per_K": null}, "ground_state": {"method": "r²SCAN+U", "program": "our DFT code", "energy_above_hull_meV_per_atom": 0, "magnetic_order": "ferromagnetic"}, "notes_on_the_results": {"notes": ["No expansion was calculated, since the quasi-harmonic approximation needs every phonon to be real.", "There are imaginary modes at 2 of the 12 wavevectors that were calculated. The lowest calculated mode is 86i cm⁻¹ at q = (0, 1/2, 0). It has 97% of its kinetic energy on F. F moves furthest. So the crystal would distort at 0 K, unless zero-point motion prevents it. Heat can make such a structure stable, which harmonic phonons can't show.", "Its d or f orbitals are ordered, and how its modes split depends on which of their states the search found.", "The remaining notes are on the crystal's structure and ground state.", "The crystal's relaxation began in space group R-3c with 8 atoms in the primitive cell, and didn't keep that symmetry."]}, "run_times": {"this_property": ["Our DFT code, r²SCAN+U single point, 172 runs (spin-polarised): from 17 s (8 atoms, 256 k-points) to 2.2 min (32 atoms, 64 k-points) on 16 vCPUs (AMD EPYC), summing to 2.6 h.", "Our DFT code, PBEsol+U single point, 4 runs (8 atoms, spin-polarised): from 6 s (48 k-points, light settings) to 11 s (100 k-points) on 4 vCPUs (AMD EPYC), summing to 36 s.", "Our DFT code, PBEsol+U search for the lowest filling of the orbitals, 2 runs (8 atoms, 3×3×3 k-mesh, spin-polarised, light settings): 5 to 26 s each on 4 vCPUs (AMD EPYC).", "Our DFT code, PBEsol+U relaxation, 2 runs (8 atoms, spin-polarised): 19 s (7×7×7 k-mesh, 2 steps) and 20 s (100 k-points, 15 steps) on 16 vCPUs (AMD EPYC).", "Our DFT code, PBEsol+U single point with band energies, 2 runs (8 atoms, 7×7×7 k-mesh, spin-polarised): 11 s (bands at 261 k-points) and 13 s (bands at 44 k-points) on 16 vCPUs (AMD EPYC).", "Our DFT code, PBEsol+U DFPT permittivity and Born charges with their ground state (8 atoms, 5×5×5 k-mesh, 6×6×6 k-mesh for the field's response in a reduced basis, 800-point k-mesh for the sum of the electric susceptibility, spin-polarised): 2.5 min on 16 vCPUs (AMD EPYC).", "phonopy, phonon spectrum and thermal properties from given force constants (8 atoms): 4 s on 4 vCPUs (AMD EPYC).", "phonopy, phonon density of states from given force constants (8 atoms): 3 s on 4 vCPUs (AMD EPYC).", "Together these used 42 vCPU-hours."]}}